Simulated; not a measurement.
{"formula": "Be2SnSiP4", "space_group": "I-4", "property": "Seebeck coefficient against doping and temperature", "of": {"carriers": "holes"}, "method": {"name": "Boltzmann equation at a constant relaxation time, on r²SCAN's bands with spin–orbit coupling", "program": "The DFT code and BoltzTraP2 26.3.1"}, "notes": ["BoltzTraP2 interpolated the bands from 384 k-points that symmetry leaves distinct, and misses further points near the edges by about 2 meV.", "Each mass is that of one parabolic band with as many holes and the same conductivity or Seebeck coefficient.", "The values without an axis are for grains of all orientations side by side.", "While one sign of carrier conducts, the coefficient depends on how the relaxation time changes with energy, and not on its length. The second set of values has scattering in proportion to the density of states, which in doped crystals missed measurements by more, nearly always falling short, and sometimes had the wrong sign.", "Doping only moves the Fermi level in the static crystal's bands, which is crude at 10²¹ per cm³. Phonon drag and polarons are left out, and whether the crystal can be so doped or so heated isn't calculated.", "The remaining notes are on the crystal's structure and ground state.", "The gap in r²SCAN is typically 20 to 30% too narrow, by our tests."], "caution": "Some of these results are doubtful; see the notes after them.", "values": {"net_doping_per_cm3": [1e+18, 1e+19, 1e+20, 1e+21], "seebeck_coefficient_microvolt_per_K": {"300 K": [458, 269, 114, 45], "600 K": [578, 382, 203, 85], "900 K": [649, 455, 267, 120]}, "seebeck_coefficient_with_scattering_by_density_of_states_microvolt_per_K": {"300 K": [347, 174, 58, 20], "600 K": [478, 285, 121, 40], "900 K": [546, 356, 175, 61]}, "seebeck_coefficient_by_axis_microvolt_per_K": {"a": {"300 K": [462, 273, 116, 43], "600 K": [579, 383, 202, 83], "900 K": [648, 454, 265, 118]}, "c": {"300 K": [450, 261, 109, 49], "600 K": [575, 379, 203, 89], "900 K": [653, 457, 270, 124]}}, "conductivity_over_relaxation_time_1e18_per_ohm_m_s": {"300 K": [0.072, 0.71, 6.7, 53], "600 K": [0.065, 0.65, 6.2, 53], "900 K": [0.06, 0.6, 5.8, 52]}, "conductivity_over_relaxation_time_by_axis_1e18_per_ohm_m_s": {"a": {"300 K": [0.073, 0.73, 7.0, 55], "600 K": [0.068, 0.68, 6.5, 54], "900 K": [0.063, 0.62, 6.1, 53]}, "c": {"300 K": [0.07, 0.68, 6.0, 50], "600 K": [0.06, 0.59, 5.6, 50], "900 K": [0.055, 0.55, 5.3, 49]}}, "undoped_seebeck_coefficient_microvolt_per_K": {"600 K": 58, "900 K": 73}, "undoped_seebeck_coefficient_with_scattering_by_density_of_states_microvolt_per_K": {"600 K": -442, "900 K": -286}, "undoped_seebeck_coefficient_by_axis_microvolt_per_K": {"a": {"600 K": -58, "900 K": -13}, "c": {"600 K": 446, "900 K": 357}}, "undoped_conductivity_over_relaxation_time_1e18_per_ohm_m_s": {"600 K": 5.5e-05, "900 K": 0.0048}, "undoped_conductivity_over_relaxation_time_by_axis_1e18_per_ohm_m_s": {"a": {"600 K": 6.3e-05, "900 K": 0.0055}, "c": {"600 K": 3.8e-05, "900 K": 0.0033}}, "undoped_carriers_of_each_sign_per_cm3": {"600 K": 430000000000000.0, "900 K": 4.2e+16}, "fermi_level_below_the_valence_band_top_eV": {"300 K": [-0.06, 0.01, 0.1, 0.33], "600 K": [-0.19, -0.07, 0.07, 0.31], "900 K": [-0.36, -0.18, 0.02, 0.29]}, "conductivity_mass_in_electron_masses": {"300 K": [0.39, 0.39, 0.42, 0.53], "600 K": [0.43, 0.44, 0.45, 0.53], "900 K": [0.47, 0.47, 0.48, 0.54]}, "seebeck_mass_in_electron_masses": {"300 K": [0.76, 0.8, 0.91, 1.5], "600 K": [0.96, 0.97, 1.1, 1.5], "900 K": [1.1, 1.1, 1.2, 1.5]}, "highest_power_factor_over_relaxation_time_1e10_W_per_m_K2_s": {"300 K": 11, "600 K": 38, "900 K": 75}, "doping_at_that_power_factor_per_cm3": {"300 K": 1e+21, "600 K": 1e+21, "900 K": 1e+21}, "seebeck_coefficient_at_that_power_factor_microvolt_per_K": {"300 K": 45, "600 K": 85, "900 K": 120}, "with_a_coefficient_of_at_least_100_microvolt_per_K": {"highest_power_factor_over_relaxation_time_1e10_W_per_m_K2_s": {"300 K": 8.7, "600 K": 37}, "doping_at_that_power_factor_per_cm3": {"300 K": 1e+20, "600 K": 7e+20}, "seebeck_coefficient_at_that_power_factor_microvolt_per_K": {"300 K": 103, "600 K": 100}}, "gap_of_these_bands_eV": 1.15}, "structure": {"cell": {"a": 5.262, "c": 10.539}, "sites": [["Be", "2a", 0, 0, 0], ["Be", "2c", 0, 0.5, 0.25], ["Sn", "2b", 0, 0, 0.5], ["Si", "2d", 0, 0.5, 0.75], ["P", "8g", 0.2187, 0.2283, 0.1327]], "relaxed_in": "r²SCAN", "starting_structure": "a calculated one from the Open Quantum Materials Database"}, "ground_state": {"method": "r²SCAN", "program": "dft", "energy_above_hull_meV_per_atom": 18, "magnetic_order": "none"}, "notes_on_the_results": {"notes": ["The bands have a gap of 1.15 eV, against a gap of 1.17 eV without spin–orbit coupling.", "Within 0.3 eV of their top, the valence bands have maxima at Γ (one valley), at Γ (one valley, 0.05 eV lower) and at Γ (one valley, 0.30 eV lower).", "The undoped values hang on the gap, and the coefficient above all on the assumption that electrons and holes have the same relaxation time. At 600 and 900 K the two sets disagree even in its sign, so the bands alone don't settle it. At 600 and 900 K they hold only for a perfect crystal, since a real one's defects can outnumber so few carriers. At 600 K the coefficient can be tens of μV/K off, since the sums count no state over 18 kT from the Fermi level. At 300 K the gap is too wide for the sums to give them.", "The highest power factor is sought among the dopings of 10¹⁷ to 10²¹ per cm³ that give the coefficient the carriers' own sign, and leave the Fermi level within 0.5 eV of the gap. At 300, 600 and 900 K it is still rising at one of those limits. At 300 and 600 K its coefficient is under 100 μV/K in size, so the carriers' own conduction of heat would leave a poor thermoelectric."], "on_the_method": {"known_error": "In our only tests with gaps over 1 eV in r²SCAN, on three oxides and TiCoSb, whose gaps reach 2.2 eV, it fell short of all 14 measured coefficients, typically by a third."}}, "run_times": {"this_property": ["r²SCAN+SOC single point with band energies, 4 runs (8 atoms, 75 k-points): from 8 s (bands at 27 k-points) to 25 s (bands at 204 k-points) on 16 vCPUs (AMD EPYC), summing to 63 s.", "BoltzTraP2, band interpolation and Boltzmann transport (8 atoms, 16 bands, 384 irreducible k-points): 18 s on 4 vCPUs (Intel Xeon).", "BoltzTraP2, band interpolation and search for valleys (8 atoms, 16 bands, 384 irreducible k-points): 21 s on 4 vCPUs (Intel Xeon).", "Together these used 19 vCPU-minutes."]}}